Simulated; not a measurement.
{"formula": "Sr4CuAgN2", "space_group": "Amm2", "property": "optical response and colour of a metal", "method": {"name": "r²SCAN", "program": "dft", "known_error": "In our tests on 21 metals, its reflectance near 633 nm missed the measured one by 4 percentage points in the median, but by 19 to 28 in copper, TiN and AuAl₂, and in an earlier test by 38 in VN."}, "notes": ["The spectrum is that of independent particles, without local fields or spin–orbit coupling. The free electrons' damping isn't calculated, but taken as 0.1 eV. The transitions between bands are smeared by 0.1 eV, and their lifetimes, which would smooth peaks and dips, are left out.", "A reflectance is a flat surface's at normal incidence, and the colour is that of its mirror reflection in daylight. They and ε are means over polarisations. The film is free-standing and has that mean ε, and the sunlight is AM1.5G. The sphere is far smaller than the wavelength, and a value for a range is a mean over photon energy."], "caution": "Some of these results are doubtful; see the notes after them.", "values": {"unscreened_plasma_energy_of_free_electrons_eV": null, "polarisation_of_plasmon_and_onset": "none, as they are those of the mean ε", "lowest_plasmon_eV": null, "interband_onset_eV": null, "reflectance_percent": {"450 nm": 40, "550 nm": 45, "633 nm": 47, "650 nm": 47}, "permittivity_at_633_nm": {"ε1": 1.8, "ε2": 13}, "interband_ε2": {"0.5 eV": 3.1, "0.75 eV": 1.3, "1 eV": 4.9, "1.25 eV": 18, "1.5 eV": 16, "2 eV": 13, "3 eV": 6.1, "5 eV": 2.8}, "colour_CIELAB": {"L*": 73, "a*": 0, "b*": 6, "C*": 6}, "sunlight_absorbed_by_an_opaque_piece_percent": 56, "daylight_through_a_10_nm_film_percent": 40, "width_of_hyperbolic_range_eV": 0.51, "absorption_of_a_small_sphere_in_water_um2_per_um3": {"400 to 700 nm": 28, "700 to 1350 nm": 4.5}, "mean_interband_ε2_from_800_to_2500_nm": 8.5}, "structure": {"cell": {"a": 5.181, "b": 3.794, "c": 19.274}, "sites": [["Sr", "2a", 0, 0, 0], ["Sr", "2a", 0, 0, 0.1832], ["Sr", "2b", 0.5, 0, 0.3878], ["Sr", "2b", 0.5, 0, 0.5703], ["Cu", "2a", 0, 0, 0.8149], ["Ag", "2b", 0.5, 0, 0.7537], ["N", "2a", 0, 0, 0.593], ["N", "2b", 0.5, 0, 0.9771]], "relaxed_in": "r²SCAN", "starting_structure": "a calculated one from the Open Quantum Materials Database"}, "ground_state": {"method": "r²SCAN", "program": "dft", "energy_above_hull_meV_per_atom": 104, "magnetic_order": "none"}, "notes_on_the_results": {"notes": ["In this method it is a semimetal, whose few free carriers depend on how the Fermi level is smeared. Their plasma energy comes out about 1.3 eV (1.6 along a, 1.5 along b and 0.3 along c), which is too rough to count as a value, and the plasmon gets none either.", "Up to 8 eV, the mean ε₂ of the transitions between bands has a local peak of 18 at 1.3 eV. It is already over 1 at 0.3 eV, the lowest energy that is looked at, so no onset is given.", "At 633 nm, by axis, ε is −4.7 + 10i along a, 4.5 + 13i along b and 5.4 + 15i along c. Depending on the polarisation, it reflects 54% along a, 42% along b and 45% along c, a contrast of 12 points.", "Between 0.5 and 5 eV, a small sphere of it in water absorbs with its most prominent peak at 4.96 eV, where its cross-section for each volume is 71 μm² per μm³ and ε is −0.43 + 3.3i for the polarisation that absorbs most. The sphere's plasmon needs ε₁ near −3.5 and a small ε₂.", "From 0.3 eV, the lowest energy that is looked at, to 0.81 eV the crystal is hyperbolic: ε₁ is negative for one polarisation and positive for another, and in both larger in size than ε₂. The loss matters least at 0.60 eV, where ε is 6.7 + 1.6i along a, −18 + 4.2i along b and 13 + 1.3i along c. Its upper end is set by the negative ε₁, and just beyond it ε is −1.8 + 1.8i along b.", "The remaining notes are on the crystal's structure and ground state.", "The ground state's bands, in r²SCAN, touch or overlap only slightly, and that functional can close a real gap."]}, "run_times": {"this_property": ["r²SCAN single point with independent-particle optics (8 atoms, 336 k-points, 168-point k-mesh for the optics, 119 bands, k·p interpolation between the k-points): 96 s on 4 vCPUs (AMD EPYC)."]}}